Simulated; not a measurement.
{"formula": "Mg3AgZn8", "space_group": "P3m1", "property": "orbital make-up of the electronic states", "method": {"name": "r²SCAN, with Löwdin's projections of the states", "program": "our DFT code", "known_error": "In our tests on 61 crystals, our DFT code and VASP agreed within 0.05 eV on a centre and 1 point on a share nine times in ten, but another choice of orbitals often changes a share by 10 to 60% of itself, and typically moves a centre by 0.1 eV, or by 0.3 for an early metal's d and 0.7 for a metal's p."}, "notes": ["Our DFT code projects the states on free atoms' orbitals, made orthogonal by Löwdin's method, and our own script averages over energy, so counts and shares are approximate.", "A shell's centre is the mean energy of the middle 80% of its filled states, over all its element's atoms, and its marks are the means around their 10% and 90% points. Its count includes its share of the bonds, so a formally empty shell has one too.", "In our tests against measurement (in arXiv:1505.05245 and arXiv:2007.11150), r²SCAN put the d states of Zn and Cd 1.6 to 3.2 eV too high.", "Energies are from the Fermi level, and states are counted down to −12 eV, or −17 for Zn 3d. A shell may have gaps between its marks, so its centre is a mean and needn't be a level. Weight in a distant band can pull a mark far out, and the centre too.", "Densities of states are of both spins, and are converged to about 5%, except beside narrow peaks and in dips. Those at the Fermi level are averaged over about 0.1 eV, so beside a steep edge they take in its tail."], "caution": "Some of these results are doubtful; see the notes after them.", "values": {"filled_shells": {"Ag 4d": {"electrons_per_atom": 9.9, "centre_eV": -5.21, "lower_mark_eV": -6.1, "upper_mark_eV": -4.3}, "Zn 3d": {"electrons_per_atom": 10.0, "centre_eV": -7.97, "lower_mark_eV": -8.6, "upper_mark_eV": -7.4}}, "states_at_the_fermi_level_per_eV_per_atom": 0.25, "mean_states_per_eV_per_atom_in_ranges_from_the_fermi_level": {"−1.5 to 0 eV": 0.27, "−0.3 to 0 eV": 0.28, "0 to 0.3 eV": 0.19, "0 to 1.5 eV": 0.23}, "shares_at_the_fermi_level_percent": {"Zn 3d": 2, "Ag 4d": 1, "the rest": 97}, "states_at_the_fermi_level_per_eV_per_atom_of_its_element": {"Ag 4d": 0.035, "Zn 3d": 0.006}}, "structure": {"cell": {"a": 5.075, "c": 8.456}, "sites": [["Mg", "1a", 0, 0, 0], ["Mg", "1a", 0, 0, 0.3769], ["Mg", "1b", "1/3", "2/3", 0.5082], ["Ag", "1b", "1/3", "2/3", 0.8749], ["Zn", "1c", "2/3", "1/3", 0.4442], ["Zn", "1c", "2/3", "1/3", 0.9427], ["Zn", "3d", 0.4976, 0.5024, 0.1919], ["Zn", "3d", 0.8357, 0.1643, 0.6939]], "relaxed_in": "r²SCAN", "starting_structure": "a calculated one from the Alexandria database"}, "ground_state": {"method": "r²SCAN", "program": "our DFT code", "energy_above_hull_meV_per_atom": 0, "magnetic_order": "none"}, "notes_on_the_results": {"notes": ["Within 1.5 eV of the Fermi level the density of states, per eV and atom and averaged over about 0.1 eV, is highest (0.35) at −1.25 eV. Within 1.5 eV of the Fermi level it is lowest (0.17) at +0.25 eV.", "The rest of the states lies in shells that aren't named, such as most elements' outer s, or in no orbital, as between the atoms. At the Fermi level it is so large that the named shells are a poor description. Most metals' empty p shells aren't projected on, so their neighbours' counts and shares take in part of that weight."]}, "run_times": {"this_property": ["Our DFT code, r²SCAN single point with density of states (12 atoms, 320 k-points, 1,800-point k-mesh for the density of states): 31 s on 16 vCPUs (AMD EPYC)."]}}